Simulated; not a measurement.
{"what": "The passage of one CO molecule from the gas through hexagonal bilayer SiO₂ with no defect.", "series": ["Gases through hexagonal bilayer SiO₂ with no defect (the gas changes)", "CO through openings in hexagonal bilayer SiO₂ (the opening changes)", "CO through sheets with no defect (the sheet changes)"], "method": "Plane-wave PAW DFT in VASP 6.6.1, with Gaussian smearing of 0.01 eV, and a correction of the energy for the cell's dipole. Structures, and every value that names no other method, are from r²SCAN+rVV10 on Γ alone, at its own lattice constant. Structures, paths and vibrations are on quicker settings (450 eV, coarser grids and softer datasets), and the values under energies are single points at 500 eV. At each minimum and top the next lower total moment was tried too. So was the next higher, if the free guest and the empty sheet have that much, if moments were opposed, or if the gap for turning a spin was under 1.2 eV. Where a low-lying state had two or more unpaired electrons on separate atoms, one start with those opposed was tried as well. The values of HSE06+D3(BJ), rev-vdW-DF2, RPBE+D3(0) are single points at those structures, from r²SCAN+rVV10's lowest spin state and any of another total within 0.4 eV, and not their own minima or saddles. D3 is added by the library dftd3, with no three-body term. The periodic cell is neutral, with one guest, and the sheet free-standing, with no substrate or field. Spin is collinear, with no spin–orbit coupling. Energies are static, with no zero-point or thermal terms, except where they say so.", "search": "The learned potential PET-MAD-S 1.6 proposed the structures. It relaxed the gas from 36 random places and turns within the sheet, each at a fixed height and within 2.8 Å of the cell's middle, and from ten above it. From 5 of the lowest of those in which the gas and the sheet stayed whole, it pulled the gas out to both sides, which gave 5 whole ways through. r²SCAN+rVV10 followed the lowest from end to end, by our own optimiser: each image was relaxed across the path, with a spring to its proposed place, and the saddles of any highest humps were then converged with no spring. A saddle's order was tested only in the gas's own vibrations. Minima were relaxed in r²SCAN+rVV10 with every atom free and the cell fixed. No way was tried on which the gas comes out in pieces or changes atoms with the sheet, and reactions weren't searched for, so a lower route or minimum may exist.", "lab_check": "This kind missed four of its five marks against measurements, in r²SCAN+rVV10, one of them only for want of two rates. The barriers out of bilayer silica's cage for Ar, Kr and Xe are 1% under, 11% over and 22% over those that we infer from release temperatures on Ru (Zhong et al., Adv. Funct. Mater. 29, 1806583), so their rise from Ar to Xe is 57% too steep. Ten wells on graphene are 19% deeper in all than values scaled from graphite's, and neon's twice as deep. Three wells' heights are within 4%. Of twelve measured limits on rates through perfect sheets, ten are met, and for two we have no rate. We found no measured barrier for a known vacancy, boundary or hole, so those are unchecked.", "known_errors": "The search can miss a lower path or minimum. Eight random cases were searched again, harder and from another seed: seven gave the same within 2 meV, and one a top 16% higher. In cells 1.8 times as large, three cases on graphene and h-BN had tops and wells within 7%. The other functionals are at the main one's lattice constant, so part of their spread is strain. In graphene and h-BN, RPBE gains about 0.8 eV for each Å by which the sheet's bonds lengthen in all, which can be most of a low barrier, and rev-vdW-DF2 a third of that. On the chalcogenides that turns the relaxations' noise into up to 0.01 eV, or all of helium's well. ", "definitions": "Energies count from the free, relaxed gas and the empty sheet, unless they say otherwise. The path runs from above the sheet to below it. A height is that of the gas's centre of mass over the sheet's middle plane, as that lies about the opening. A well is a minimum in which the gas is whole, and none of its atoms lies within 1.2 times their covalent radii's sum of one of the sheet's. A minimum that fails that test counts as bonded, but for a noble gas's. The energy that is simply called the well's is that of the lowest before the path's first hump, or where the faces are alike, of any deeper one after its last, whose mirror image would come first. One within the opening is any between the first and last humps, and can lie outside the sheet. The contacts are the shortest, and the tightest for the atoms' covalent radii, and needn't be whole shells. An element's widening is the mean move, away from the gas and within the sheet's plane, of its atom that is nearest to the gas and any up to 0.3 Å further. A tilt is the angle of the line from its O to its C from the upward normal.", "empty_sheet": {"cell": "Si28O56", "lattice_constant_A": 5.261, "faces_are_alike": true, "widest_straight_channel_radius_to_the_nuclei_A": 2.61, "cell_moment_muB": 0, "gap_between_the_cells_levels_at_Γ_eV": {"r²SCAN+rVV10": 6.09, "HSE06+D3(BJ)": 7.34}}, "free_gas": {"bonds_A": ["O–C 1.135"], "moment_muB": 0}, "outcome": "There is no barrier to give, as no path gave a reliable top.", "energies": {"well_over_the_free_gas_eV": {"r²SCAN+rVV10": -0.124, "HSE06+D3(BJ)": -0.136, "rev-vdW-DF2": -0.105, "RPBE+D3(0)": -0.123}, "well_within_the_opening_over_the_free_gas_eV": {"r²SCAN+rVV10": -0.056, "HSE06+D3(BJ)": 0.116, "rev-vdW-DF2": 0.092, "RPBE+D3(0)": 0.203}}, "agreement": {"well_over_the_free_gas": "The 4 functionals span 0.031 eV (25% of r²SCAN+rVV10's value), and agree on the sign."}, "well_before_the_top": {"height_A": 4.47, "tilt_degrees": 62, "own_bonds_A": ["O–C 1.136"], "closest_contacts_A": ["C to O 3.22", "O to O 3.24", "C to O 3.37", "O to O 3.28", "C to Si 3.88", "O to O 3.36"], "bader_charge_e": 0.0, "largest_move_of_a_sheet_atom_A": 0.01, "cell_moment_muB": 0, "gap_between_the_cells_levels_at_Γ_eV": {"r²SCAN+rVV10": 6.1, "HSE06+D3(BJ)": 7.35}}, "well_within_the_opening": {"height_A": -0.31, "tilt_degrees": 1, "own_bonds_A": ["O–C 1.137"], "closest_contacts_A": ["O to O 2.96", "O to O 2.96", "O to O 2.97", "O to O 2.97", "O to O 2.97", "O to O 2.97", "O to Si 3.15", "O to Si 3.15", "O to Si 3.15", "O to Si 3.15", "O to Si 3.16", "O to Si 3.16"], "bader_charge_e": -0.03, "widening_A": {"O": 0.01, "Si": 0.01}, "largest_move_of_a_sheet_atom_A": 0.03, "cell_moment_muB": 0, "gap_between_the_cells_levels_at_Γ_eV": {"r²SCAN+rVV10": 5.22, "HSE06+D3(BJ)": 6.76}}, "structures": {"about": "Cartesian positions in Å, from r²SCAN+rVV10, of the guest and then of 24 of the sheet's atoms about its way.", "cell": [[13.154, 4.557, 0.0], [-10.523, 9.113, 0.0], [0.0, 0.0, 18.0]], "empty": ["Si 0.00 3.04 1.61", "O 0.00 3.04 0.00", "Si 0.00 3.04 -1.61", "Si 2.63 1.52 1.61", "O 2.63 1.52 0.00", "Si 2.63 1.52 -1.61", "O 1.33 2.30 2.15", "O 1.30 2.26 -2.15", "O 2.61 0.00 2.15", "O 2.65 0.00 -2.15", "O -1.30 2.26 2.15", "O -1.33 2.30 -2.15", "Si -2.63 -1.52 1.61", "O -2.63 -1.52 0.00", "Si -2.63 -1.52 -1.61", "O -1.30 -2.26 2.15", "O -1.33 -2.30 -2.15", "Si -2.63 1.52 1.61", "O -2.63 1.52 0.00", "Si -2.63 1.52 -1.61", "O -2.65 0.00 2.15", "O -2.61 0.00 -2.15", "O 1.33 -2.30 2.15", "O 1.30 -2.26 -2.15"], "well_before_the_top": ["O -0.13 0.11 4.25", "C 0.59 -0.59 4.78", "Si 0.00 3.04 1.61", "O 0.00 3.04 0.00", "Si 0.00 3.04 -1.61", "Si 2.63 1.52 1.61", "O 2.63 1.52 0.00", "Si 2.63 1.52 -1.61", "O 1.32 2.29 2.15", "O 1.30 2.25 -2.15", "O 2.61 0.00 2.15", "O 2.67 0.00 -2.15", "O -1.31 2.27 2.15", "O -1.33 2.31 -2.15", "Si -2.63 -1.52 1.61", "O -2.63 -1.52 0.00", "Si -2.63 -1.52 -1.61", "O -1.30 -2.26 2.15", "O -1.33 -2.31 -2.15", "Si -2.63 1.52 1.61", "O -2.63 1.52 0.00", "Si -2.63 1.52 -1.61", "O -2.65 0.00 2.15", "O -2.59 0.00 -2.15", "O 1.32 -2.29 2.14", "O 1.30 -2.25 -2.15"], "well_within_the_opening": ["O 0.00 0.01 -0.80", "C 0.00 -0.01 0.34", "Si 0.00 3.04 1.61", "O 0.00 3.05 0.00", "Si 0.00 3.04 -1.62", "Si 2.63 1.52 1.61", "O 2.64 1.53 0.00", "Si 2.63 1.53 -1.62", "O 1.32 2.29 2.14", "O 1.32 2.29 -2.15", "O 2.64 0.00 2.14", "O 2.64 0.00 -2.15", "O -1.32 2.29 2.14", "O -1.32 2.29 -2.15", "Si -2.63 -1.52 1.61", "O -2.64 -1.53 0.00", "Si -2.64 -1.52 -1.62", "O -1.32 -2.29 2.14", "O -1.32 -2.29 -2.15", "Si -2.64 1.52 1.61", "O -2.64 1.52 0.00", "Si -2.64 1.52 -1.62", "O -2.64 0.00 2.14", "O -2.64 0.00 -2.15", "O 1.32 -2.29 2.15", "O 1.32 -2.29 -2.15"]}, "run_times": ["r²SCAN+rVV10 relaxations of the perfect sheet's unit in VASP, at eight lattice constants (12 atoms): 2,775 s on 8 vCPUs (AMD EPYC).", "r²SCAN+rVV10 relaxation in VASP, with any trials of other spin states, 5 runs (84 to 86 atoms): 316 to 2,240 s each on 16 vCPUs (AMD EPYC).", "r²SCAN+rVV10 relaxation in VASP, with any trials of other spin states (2 atoms): 258 s on 8 vCPUs (AMD EPYC).", "a search for resting places and paths, by the learned potential PET-MAD-S 1.6 (86 atoms): 828 s on 8 vCPUs (AMD EPYC).", "r²SCAN+rVV10 relaxation of one image across its path, in VASP, 22 runs (86 atoms): 234 to 483 s each on 16 vCPUs (AMD EPYC, Intel Xeon).", "r²SCAN+rVV10 search for a saddle in VASP, with the guest's vibrations and any trials of other spin states there (86 atoms): 2,431 s on 16 vCPUs (AMD EPYC).", "single points in VASP, with any trials of other spin states, by r²SCAN+rVV10, rev-vdW-DF2, RPBE+D3(0), 4 runs (84 to 86 atoms): 644 to 890 s each on 16 vCPUs (AMD EPYC, Intel Xeon).", "single points in VASP, with any trials of other spin states, by r²SCAN+rVV10, HSE06+D3(BJ), 4 runs (84 to 86 atoms): 429 to 608 s each on 32 vCPUs (AMD EPYC, Intel Xeon).", "single points in VASP, with any trials of other spin states, by r²SCAN+rVV10 (84 atoms): 413 s on 16 vCPUs (AMD EPYC).", "the guest's vibrations by finite differences, in r²SCAN+rVV10, in VASP (2 atoms): 657 s on 8 vCPUs (AMD EPYC).", "single points in VASP, with any trials of other spin states, by r²SCAN+rVV10, rev-vdW-DF2, RPBE+D3(0) (2 atoms): 185 s on 8 vCPUs (AMD EPYC).", "single points in VASP, with any trials of other spin states, by r²SCAN+rVV10, HSE06+D3(BJ) (2 atoms): 187 s on 8 vCPUs (AMD EPYC).", "single points in VASP, with any trials of other spin states, by r²SCAN+rVV10 (2 atoms): 113 s on 8 vCPUs (AMD EPYC)."]}